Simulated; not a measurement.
{"formula": "RuP2", "space_group": "Pnnm", "property": "relaxed structure and ground state", "method": {"name": "AM05", "program": "VASP 6.6.1", "in_general": "The crystal is relaxed with density functional theory in VASP, a plane-wave PAW code, using AM05, a GGA functional, with spin. DFT starts from a learned potential's guess (PET-MAD or PET-OMat) where that lies near the starting structure, and from the starting structure too where the guess goes far. A few collinear magnetic orders are tried wherever a moment survives, and the relaxation keeps the starting symmetry unless such an order lowers it. All this is at 0 K, for perfectly ordered crystals, without zero-point energy, spin–orbit coupling, a Hubbard U or long-range dispersion forces. VASP gives the energies, forces and stresses, and our own optimiser moves the atoms and the cell, with the stress corrected for the finite cutoff."}, "values": {"volume_Å3_per_atom": 14.18, "density_g_per_cm3": 6.36, "formation_energy_eV_per_atom": -0.698, "band_gap_eV": 0.45, "least_direct_gap_eV": 0.98, "magnetic_order": "none"}, "structure": {"cell": {"a": 5.097, "b": 5.858, "c": 2.85}, "sites": [["Ru", "2a", 0, 0, 0], ["P", "4g", 0.1622, 0.3717, 0]], "relaxed_in": "AM05", "starting_structure": "a measured one from the Crystallography Open Database", "before_relaxation": {"space_group": "Pnnm", "cell": {"a": 5.117, "b": 5.892, "c": 2.871}, "sites": [["Ru", "2a", 0, 0, 0], ["P", "4g", 0.1617, 0.3727, 0]]}}, "measured": ["Measured at an unlisted temperature: a = 5.117 Å, b = 5.892 Å and c = 2.871 Å (Acta Chemica Scandinavica A 31, 253, 1977; COD 9009913). The relaxed volume is 1.7% smaller. In the measured cell, the relaxed fractional coordinates put every atom within 0.01 Å of its measured place."], "notes_on_the_results": {"notes": ["Relaxed RuP₂: space group Pnnm, 6 atoms in the primitive cell, 14.18 Å³ per atom, 6.36 g/cm³", "Neighbours: Ru has 6 P (2 at 2.33 and 4 at 2.36 Å) and 2 Ru at 2.85 Å [RuP₆ octahedron, angles 74 to 106°]. P has 1 P at 2.23 Å and 3 Ru (1 at 2.33 and 2 at 2.36 Å).", "Formation energy: −0.698 eV per atom, from hcp Ru (space group P6_3/mmc) and black P (space group Cmce; measured enthalpies start from red P or else from white P, which lies higher).", "Magnetism: no moments survive from a start with parallel spins.", "Band gap (AM05): 0.45 eV, indirect, from the zone-boundary point k = (0, 0.5, 0.5) to a point near k = (0, 0, 0.22). The least direct gap is 0.98 eV, at a point near k = (0, 0.26, 0.25). Here k is in the reciprocal axes of the conventional cell."]}, "run_times": {"this_calculation": ["VASP, AM05 single point, 3 runs (6 atoms): from 14 s (60 k-points, spin-polarised, light settings) to 28 s (240 k-points) on 16 vCPUs, summing to 62 s.", "The learned potential PET-OMat, finite-difference Hessian to precondition DFT's relaxation (6 atoms): 11 s on 4 vCPUs (AMD EPYC).", "VASP, AM05 relaxation (6 atoms, 108 k-points, 4 steps): 43 s on 16 vCPUs (AMD EPYC).", "VASP, AM05 single point with band energies (6 atoms, 240 k-points, bands at 288 k-points): 73 s on 16 vCPUs (AMD EPYC).", "Together these used 48 vCPU-minutes."]}}